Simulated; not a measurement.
{"formula": "ZnNi9O10", "space_group": "P-1", "property": "band gap", "method": {"name": "HSE06, without phonons or spin–orbit coupling", "program": "dft", "known_error": "In our tests on 44 magnetic insulators of 3d metals, HSE06 missed the measured gap, mostly an edge of absorption, by 0.7 eV on average, and was usually too wide."}, "notes": ["Excitations within a partly filled d shell can absorb light far below this gap.", "The remaining notes are on the crystal's structure and ground state.", "r²SCAN+U can choose the wrong magnetic order, or give one to a crystal that really has none."], "values": {"band_gap_eV": 4.18, "gap_type": null, "least_direct_gap_eV": null, "sizes_of_the_largest_moments_within_atomic_spheres_μB": {"Ni": 1.69}}, "structure": {"cell": {"a": 5.135, "b": 5.924, "c": 6.625, "alpha": 77.18, "beta": 75.09, "gamma": 73.28}, "sites": [["Zn", "1a", 0, 0, 0], ["Ni", "1c", 0, 0.5, 0], ["Ni", "2i", 0.2005, 0.3002, 0.5996], ["Ni", "2i", 0.2005, 0.7995, 0.6001], ["Ni", "2i", 0.3989, 0.6, 0.2005], ["Ni", "2i", 0.3997, 0.1002, 0.2005], ["O", "1f", 0.5, 0, 0.5], ["O", "1h", 0.5, 0.5, 0.5], ["O", "2i", 0.0997, 0.4003, 0.2999], ["O", "2i", 0.1004, 0.8993, 0.3023], ["O", "2i", 0.3017, 0.6982, 0.8987], ["O", "2i", 0.3025, 0.2012, 0.8994]], "relaxed_in": "r²SCAN+U (U = 2.4 eV on Ni)", "starting_structure": "a calculated one from the Materials Project"}, "ground_state": {"method": "r²SCAN+U", "program": "dft", "energy_above_hull_meV_per_atom": 13, "band_gap_eV": 3.12, "magnetic_order": "antiferromagnetic"}, "notes_on_the_results": {"notes": ["Whether the gap is direct is left open, since the calculated cell, of 40 atoms, is nearly 20 copies of a smaller one, whose bands it folds together."]}, "run_times": {"this_property": ["HSE06 single point with band energies (40 atoms, 18 k-points, bands at 5 k-points, spin-polarised): 83 s on 32 vCPUs (AMD EPYC)."]}}